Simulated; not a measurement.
{"material": "amorphous Si₅₀Al₂₅Ba₂₅ oxide", "family": "silicate glasses and oxynitrides", "design": {"base": "Si", "second": "Ba", "second_percent": 25, "third": "Al", "third_percent": 25, "fourth": null, "fourth_percent": 0, "nitrogen": 0}, "nominal_atomic_percent": {"Al": 9.52, "Ba": 9.52, "O": 61.9, "Si": 19.05}, "method": "One cell of this glass, which learned potentials quenched from the melt and DFT then relaxed. One cell's values scatter about the glass's. Springs kept the hot anions from pairing. So fast a quench leaves more disorder than a real glass has, and the composition may really crystallise or unmix. VASP then calculated the cells in r²SCAN+rVV10 at one k-point, without spin. A cell counts as relaxed if no force is over 0.15 eV/Å. A learned potential proposes how the ions follow a strain or a field, and directions in which it slides are pinned. That can leave one cell's modulus a fifth too high. The moduli are Voigt's averages, an upper bound. Neighbours are counted within 1.32 times the cation's usual distance to its three nearest anions, and their means are over the cations. The mean bond length averages each kind of bond's median. The formation energy is from the elements' crystals and molecules, whose runs had their own cutoff and k-meshes, with no correction. The electrons' responses are plain r²SCAN's. The spectrum is of independent electrons on a finer mesh, with the empty bands raised by HSE06's shift. Tauc's line is fitted where α is 30,000 to 200,000 per cm, and no gap is given where it ends well below the cells' lowest transitions. The index is at 633 nm, from ε∞ in a finite field, with that spectrum's dispersion.", "check_against_measurements": {"summary": "Against measurements on dense films and bulk glasses of oxides and oxynitrides, this method's mean error, and its root-mean-square error in a change, were: density 1% low and 5% (45 cases); Young's modulus 18% low and 21% (29 cases); index 1% high and 3% (34 cases); dielectric constant κ 3% low and 37% (76 cases); Tauc gap 13% low and 23% (31 cases, and 1 with no value). Over amorphous materials of all sorts, they were 1% high and 2% for 50 bond lengths, and 1% high and 13% for 53 coordination numbers. No formation energy or thermal conductivity was compared.", "properties": {"density": {"bar": "met", "least_change_taken_as_resolved": "12%"}, "Young's modulus": {"bar": "missed, with an error in a change of 21% (23% among films), against a bar of 11% and 64% for predicting no change", "least_change_taken_as_resolved": "26%"}, "refractive index": {"bar": "missed, with an error in a change of 4.1% among films, against a bar of 3.5% and 19% for predicting no change", "least_change_taken_as_resolved": "7%"}, "dielectric constant κ": {"bar": "missed, with an error in a change of 37% (45% among films), against a bar of 15% and 90% for predicting no change", "least_change_taken_as_resolved": "45%"}, "Tauc gap": {"bar": "missed, with an error in a change of 23%, against a bar of 9% and 39% for predicting no change", "least_change_taken_as_resolved": "26%"}, "mean bond length": {"bar": "missed, with an error in a change of 2.7% among films, against a bar of 2% and 22% for predicting no change", "least_change_taken_as_resolved": "4%"}, "mean coordination number": {"bar": "missed, with an error in a change of 13% (15% among films), against a bar of 10% and 69% for predicting no change", "least_change_taken_as_resolved": "17%"}}}, "atoms_in_the_cell": {"Al": 10, "Ba": 9, "O": 62, "Si": 19}, "density_g_per_cm3": 3.293, "youngs_modulus_gpa": 61.232, "mean_coordination": 4.632, "mean_bond_length_angstrom": 2.028, "formation_energy_ev_per_atom": -3.132, "static_dielectric_constant": 7.376, "refractive_index": 1.59, "tauc_gap_ev": 6.134, "bulk_modulus_gpa": 38.661, "shear_modulus_gpa": 24.77, "electronic_dielectric_constant": 2.491, "hse06_gap_between_levels_at_gamma_ev": 5.163, "failures": [], "structure_from_the_learned_potential": {"cubic_cell_side_angstrom": 11.608, "positions_angstrom": {"Al": [[8.506, 6.01, 4.826], [4.068, 4.779, 2.495], [10.229, 2.634, 2.573], [1.189, 4.086, 2.792], [4.696, 4.731, 9.134], [7.659, 6.318, 9.99], [3.392, 1.898, 1.436], [4.768, 3.622, 6.606], [10.133, 3.392, 4.942], [1.109, 0.928, 3.267]], "Ba": [[9.236, 10.634, 1.182], [7.441, 2.634, 8.434], [10.172, 6.623, 1.448], [6.092, 9.011, 5.164], [1.259, 9.574, 8.373], [2.516, 6.313, 6.309], [10.427, 6.212, 7.592], [9.765, 0.101, 5.615], [6.067, 9.961, 9.327]], "O": [[5.546, 11.086, 6.365], [5.079, 3.343, 10.119], [4.464, 10.069, 2.386], [11.319, 1.285, 2.307], [7.973, 8.004, 10.107], [11.195, 3.873, 3.545], [7.962, 6.201, 3.174], [3.788, 3.814, 5.213], [0.111, 2.955, 11.002], [2.512, 5.122, 3.172], [9.096, 2.754, 10.548], [0.742, 4.561, 6.846], [5.794, 0.913, 9.572], [8.586, 9.521, 4.91], [5.81, 7.703, 7.584], [8.654, 0.612, 8.015], [3.515, 9.567, 9.794], [1.0, 11.487, 4.648], [1.874, 2.493, 3.771], [1.926, 9.622, 3.203], [4.55, 1.393, 0.321], [5.323, 5.727, 3.234], [2.041, 9.084, 5.819], [2.492, 9.791, 0.647], [3.568, 6.002, 9.051], [6.677, 6.12, 0.945], [1.72, 4.94, 10.529], [9.067, 10.369, 9.842], [4.172, 2.894, 2.77], [6.018, 5.584, 10.226], [10.687, 3.293, 8.583], [5.683, 2.168, 6.509], [9.873, 8.73, 2.729], [4.728, 8.48, 0.293], [7.002, 3.664, 0.262], [2.387, 7.465, 10.982], [2.126, 3.046, 1.033], [7.073, 6.423, 5.735], [0.488, 4.823, 1.28], [1.248, 6.881, 8.605], [6.752, 10.147, 0.856], [10.638, 0.845, 9.874], [10.883, 10.911, 7.794], [4.474, 4.721, 0.789], [6.176, 8.128, 2.535], [3.626, 3.483, 7.954], [10.983, 2.441, 6.14], [9.271, 2.209, 3.963], [2.553, 0.399, 2.195], [10.382, 8.266, 8.88], [3.158, 1.626, 9.782], [9.439, 3.61, 1.359], [9.166, 4.626, 5.617], [8.814, 5.323, 10.923], [11.261, 9.344, 4.831], [3.473, 0.915, 7.271], [9.838, 7.156, 4.953], [5.569, 4.964, 7.447], [4.021, 1.165, 4.779], [1.297, 2.147, 7.976], [7.806, 5.909, 8.272], [10.102, 8.651, 11.531]], "Si": [[3.467, 2.576, 4.225], [0.195, 3.149, 7.328], [2.179, 6.35, 9.793], [1.155, 3.979, 0.084], [5.604, 9.258, 1.449], [2.878, 10.338, 2.111], [1.206, 9.852, 4.691], [9.829, 8.676, 4.326], [9.46, 8.747, 10.068], [8.597, 3.866, 0.036], [5.916, 4.892, 0.136], [6.593, 6.366, 7.267], [4.714, 1.751, 10.375], [2.867, 2.037, 8.261], [6.525, 6.516, 2.513], [10.609, 2.442, 9.984], [9.807, 11.454, 8.82], [3.286, 8.824, 11.17], [4.753, 0.818, 6.244]]}}, "structure_relaxed_by_dft": {"cubic_cell_side_angstrom": 11.519, "positions_angstrom": {"Al": [[8.41, 5.875, 4.771], [3.968, 4.825, 2.562], [10.102, 2.638, 2.576], [1.09, 4.147, 3.063], [4.622, 4.715, 9.043], [7.512, 6.318, 9.985], [3.461, 1.844, 1.407], [4.772, 3.596, 6.546], [9.943, 3.284, 4.991], [1.093, 0.918, 3.211]], "Ba": [[9.257, 10.592, 1.133], [7.585, 2.787, 8.144], [10.158, 6.541, 1.388], [5.995, 8.899, 5.033], [1.263, 9.508, 8.32], [2.539, 6.315, 6.267], [10.336, 6.156, 7.52], [9.687, 11.506, 5.529], [6.085, 10.068, 9.102]], "O": [[5.59, 10.986, 6.296], [4.862, 3.492, 10.319], [4.491, 9.958, 2.38], [11.214, 1.313, 2.279], [7.839, 8.005, 10.094], [10.978, 3.895, 3.653], [7.903, 6.026, 3.104], [3.709, 3.757, 5.224], [0.038, 2.969, 10.981], [2.445, 5.167, 3.346], [8.966, 2.736, 10.45], [0.776, 4.491, 6.752], [5.886, 1.205, 9.429], [8.527, 9.293, 4.929], [5.687, 7.694, 7.486], [8.568, 0.612, 7.9], [3.563, 9.566, 9.653], [0.958, 11.369, 4.574], [1.802, 2.499, 3.766], [1.933, 9.509, 3.146], [4.696, 1.307, 0.374], [5.256, 5.747, 3.271], [2.088, 9.027, 5.779], [2.539, 9.766, 0.602], [3.44, 5.926, 8.914], [6.542, 5.965, 0.882], [1.59, 4.983, 10.521], [8.971, 10.325, 9.767], [4.092, 2.917, 2.764], [5.89, 5.566, 10.107], [10.624, 3.288, 8.528], [5.698, 2.159, 6.376], [9.796, 8.633, 2.684], [4.771, 8.449, 0.235], [6.864, 3.567, 0.258], [2.411, 7.471, 10.856], [2.279, 2.844, 0.702], [7.036, 6.425, 5.689], [0.592, 4.602, 1.43], [1.148, 6.873, 8.555], [6.78, 10.146, 0.863], [10.549, 0.851, 9.795], [10.812, 10.835, 7.719], [4.297, 4.796, 0.866], [6.244, 8.042, 2.438], [3.724, 3.391, 7.962], [10.872, 2.354, 6.142], [9.143, 2.128, 3.946], [2.578, 0.397, 2.208], [10.172, 8.236, 8.703], [3.231, 1.544, 9.753], [9.309, 3.598, 1.367], [8.922, 4.473, 5.677], [8.686, 5.287, 10.85], [11.209, 9.163, 4.796], [3.518, 0.866, 7.222], [9.814, 6.945, 4.836], [5.522, 4.963, 7.368], [3.976, 1.12, 4.724], [1.351, 2.124, 7.949], [7.716, 5.946, 8.247], [10.088, 8.57, 11.379]], "Si": [[3.411, 2.542, 4.209], [0.227, 3.096, 7.282], [2.101, 6.326, 9.722], [1.206, 3.874, 0.123], [5.65, 9.199, 1.403], [2.911, 10.252, 2.09], [1.217, 9.74, 4.636], [9.772, 8.496, 4.279], [9.34, 8.693, 9.965], [8.445, 3.828, 0.046], [5.685, 4.728, 0.055], [6.524, 6.377, 7.212], [4.763, 1.811, 10.368], [2.919, 1.962, 8.242], [6.479, 6.406, 2.433], [10.498, 2.447, 9.935], [9.721, 11.386, 8.732], [3.341, 8.812, 11.028], [4.775, 0.797, 6.164]]}}, "run_times": ["melt and quench on the learned potential PET-MAD-S 1.6 (with VASP's single points, to correct its pressure), 6 runs (97 to 102 atoms): 4,496 to 7,719 s each on 4 vCPUs (AMD EPYC, Intel Xeon).", "r²SCAN+rVV10 relaxation in VASP, 6 runs (97 to 102 atoms): 441 to 1,443 s each on 16 vCPUs (AMD EPYC, Intel Xeon).", "r²SCAN response to a field in VASP, 4 runs (97 to 102 atoms): 1,110 to 2,226 s each on 16 vCPUs (AMD EPYC, Intel Xeon).", "r²SCAN+rVV10 force constants in VASP, 4 runs (97 to 102 atoms): 794 to 962 s each on 16 vCPUs (AMD EPYC, Intel Xeon).", "r²SCAN+rVV10 elastic constants in VASP, 6 runs (97 to 102 atoms): 718 to 1,782 s each on 16 vCPUs (AMD EPYC, Intel Xeon).", "HSE06 levels in VASP, 4 runs (97 to 102 atoms): 225 to 947 s each on 16 vCPUs (AMD EPYC, Intel Xeon).", "r²SCAN optical spectrum in VASP, 4 runs (97 to 102 atoms): 582 to 999 s each on 16 vCPUs (AMD EPYC).", "r²SCAN response to a field in VASP (again, by damped steps, as the Born charges had missed their sum rule) (97 atoms): 2,444 s on 16 vCPUs (AMD EPYC)."]}